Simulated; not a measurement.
{"formula": "Mg2SnGeN4", "space_group": "Pmn2_1", "property": "electronic permittivity and Born charges", "method": {"name": "HSE06 perturbation theory, with the ions held, on the structure from r²SCAN", "program": "dft", "known_error": "In our tests of HSE06 on 19 crystals without moments, the electronic permittivity was typically 2% from the measured one, and at worst 35% too low."}, "notes": ["Those differ slightly, which adds to the error of any difference between the runs, and can by itself fail a check.", "The indices and the reflectance, at normal incidence, hold well below the gap and above the vibrations, and the polarisability is by Clausius and Mossotti's relation. A single permittivity is a mean over directions, and the single index and the reflectance follow from the mean electronic permittivity. The principal indices are listed lowest first, and the birefringence is their spread.", "Tensors have x along a and y in the plane of a and b, and a Born tensor is that of the atom at its site's listed position, with a row for each direction of the field. An element's sites are numbered in the structure's order.", "The structure's stability wasn't tested in HSE06.", "The values leave out spin–orbit coupling.", "The remaining notes are on the crystal's structure and ground state.", "The gap in r²SCAN is typically 20 to 30% too narrow, by our tests."], "caution": "Some of these results are doubtful; see the notes after them.", "values": {"electronic_permittivity": 4.87, "refractive_index": 2.21, "principal_refractive_indices": [2.123, 2.229, 2.263], "birefringence": 0.139, "reflectance_below_the_gap": 0.142, "electronic_polarisability_Å3_per_formula_unit": 13.7, "electronic_permittivity_tensor": [[5.12, 0, 0], [0, 4.51, 0], [0, 0, 4.97]], "born_charges_e": [{"site": "Mg", "mean": 1.93, "tensor": [[1.65, -0.01, 0.04], [0.09, 2.17, -0.06], [-0.04, 0.23, 1.96]]}, {"site": "Sn", "mean": 3.24, "tensor": [[3.61, 0, 0], [0, 2.62, -0.08], [0, 0.38, 3.5]]}, {"site": "Ge", "mean": 3.02, "tensor": [[3.56, 0, 0], [0, 2.4, 0.23], [0, -0.66, 3.1]]}, {"site": "N1", "mean": -2.48, "tensor": [[-2.11, 0, 0], [0, -2.47, 0.28], [0, 0.41, -2.87]]}, {"site": "N2", "mean": -2.47, "tensor": [[-2.08, 0, 0], [0, -2.22, -0.28], [0, -0.12, -3.1]]}, {"site": "N3", "mean": -2.59, "tensor": [[-3.14, -0.15, -0.13], [-0.12, -2.34, -0.18], [-0.08, -0.01, -2.28]]}]}, "structure": {"cell": {"a": 6.532, "b": 5.856, "c": 5.329}, "sites": [["Mg", "4b", 0.249, 0.1658, 0], ["Sn", "2a", 0, 0.3462, 0.4962], ["Ge", "2a", 0, 0.6665, 0.9935], ["N", "2a", 0, 0.364, 0.1066], ["N", "2a", 0, 0.6693, 0.6445], ["N", "4b", 0.2337, 0.824, 0.1063]], "relaxed_in": "r²SCAN", "starting_structure": "a calculated one from the Alexandria database"}, "ground_state": {"method": "r²SCAN", "program": "dft", "energy_above_hull_meV_per_atom": 19, "magnetic_order": "none"}, "notes_on_the_results": {"notes": ["The field's k-mesh was a little too coarse. So HSE06's response is corrected by two thirds of the change that r²SCAN shows from that mesh to a converged one, since HSE06's electronic permittivity changed by about that share in our tests. Uncorrected, the mean electronic permittivity is 4.79."]}, "run_times": {"this_property": ["HSE06 single point (16 atoms, 24 k-points): 25 s on 16 vCPUs (AMD EPYC).", "HSE06 DFPT permittivity and Born charges with their ground state (16 atoms, 24 k-points): 9.3 min on 16 vCPUs (AMD EPYC).", "r²SCAN DFPT permittivity and Born charges with their ground state (16 atoms, 24 k-points): 46 s on 16 vCPUs (AMD EPYC).", "r²SCAN DFPT permittivity and Born charges with their ground state (16 atoms, 72 k-points, further k-points of its own for the field's response): 41 s on 16 vCPUs (AMD EPYC).", "Together these used 3.0 vCPU-hours."]}}